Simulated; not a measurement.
{"series": "Responses to fields and strains: GaN with 4 Be on cation sites and 4 X on cation sites, in a cell of 48 formula units, stress-free", "what_changes": "the element X", "about": "These values are gathered from the members' own records, and the series may have further members that aren't given here. A pair of members is compared in the methods that have both. The methods disagree on it if two put it in opposite orders, each by more than any stated margin, and it's otherwise too close to tell if one is within that margin. Signs are counted likewise. A percentage is null where the mean size is within the margin. Agreement between methods doesn't show that they're right.", "quantities": [{"quantity": "the wurtzite phase's static permittivity along c", "methods_and_checks": ["DFT, for one domain at 0 K, from structures that the learned potential PET-MAD proposed. Each functional has its own relaxations. Against measurements, the static permittivity of stress-free cells in r²SCAN+rVV10 had errors of +0 to +1% (2 values) in GaN."], "members": [{"member": "Ti", "r²SCAN+rVV10": 12.2, "r²SCAN": 12.33, "PBEsol": 12.97, "LDA": 12.5, "HSE06": 12.0}, {"member": "Zr", "r²SCAN+rVV10": 12.49, "r²SCAN": 12.58, "PBEsol": 13.14, "LDA": 12.7, "HSE06": 12.3}, {"member": "Hf", "r²SCAN+rVV10": 11.9, "r²SCAN": 11.99, "PBEsol": 12.55, "LDA": 12.1, "HSE06": 11.75}, {"member": "Si", "r²SCAN+rVV10": 10.9, "r²SCAN": 11.01, "PBEsol": 11.53, "LDA": 11.06, "HSE06": 10.73}, {"member": "Ge", "r²SCAN+rVV10": 10.92, "r²SCAN": 11.02, "PBEsol": 11.58, "LDA": 11.09, "HSE06": 10.69}, {"member": "Sn", "r²SCAN+rVV10": 11.36, "r²SCAN": 11.46, "PBEsol": 12.11, "LDA": 11.59, "HSE06": 11.04}], "agreement": {"margin": 0.05, "all methods": {"on_each_member's_sign": {"agree": 6, "disagree": 0}, "on_each_pair's_order": {"agree": 14, "disagree": 0, "too_close_to_tell": 1}}, "r²SCAN against r²SCAN+rVV10": {"on_each_member's_sign": {"agree": 6, "disagree": 0}, "on_each_pair's_order": {"agree": 14, "disagree": 0, "too_close_to_tell": 1}, "mean_difference": 0.103, "mean_absolute_difference_as_percent_of_the_mean_size": 0.9, "mean_absolute_difference_in_changes_between_members_as_percent_of_their_mean_size": 2.1}, "PBEsol against r²SCAN+rVV10": {"on_each_member's_sign": {"agree": 6, "disagree": 0}, "on_each_pair's_order": {"agree": 14, "disagree": 0, "too_close_to_tell": 1}, "mean_difference": 0.685, "mean_absolute_difference_as_percent_of_the_mean_size": 5.9, "mean_absolute_difference_in_changes_between_members_as_percent_of_their_mean_size": 8.2}, "LDA against r²SCAN+rVV10": {"on_each_member's_sign": {"agree": 6, "disagree": 0}, "on_each_pair's_order": {"agree": 14, "disagree": 0, "too_close_to_tell": 1}, "mean_difference": 0.212, "mean_absolute_difference_as_percent_of_the_mean_size": 1.8, "mean_absolute_difference_in_changes_between_members_as_percent_of_their_mean_size": 7.2}, "HSE06 against r²SCAN+rVV10": {"on_each_member's_sign": {"agree": 6, "disagree": 0}, "on_each_pair's_order": {"agree": 14, "disagree": 0, "too_close_to_tell": 1}, "mean_difference": -0.21, "mean_absolute_difference_as_percent_of_the_mean_size": 1.8, "mean_absolute_difference_in_changes_between_members_as_percent_of_their_mean_size": 8.4}}}, {"quantity": "the wurtzite phase's e33, in C/m²", "methods_and_checks": ["DFT, for one domain at 0 K, from structures that the learned potential PET-MAD proposed. Each functional has its own relaxations. This quantity wasn't checked against measurements in GaN."], "members": [{"member": "Ti", "r²SCAN+rVV10": 0.78, "r²SCAN": 0.7, "PBEsol": 0.76, "LDA": 0.84, "HSE06": 0.73}, {"member": "Zr", "r²SCAN+rVV10": 1.05, "r²SCAN": 0.97, "PBEsol": 1.01, "LDA": 1.11, "HSE06": 1.03}, {"member": "Hf", "r²SCAN+rVV10": 0.98, "r²SCAN": 0.9, "PBEsol": 0.94, "LDA": 1.02, "HSE06": 0.97}, {"member": "Si", "r²SCAN+rVV10": 0.65, "r²SCAN": 0.57, "PBEsol": 0.63, "LDA": 0.71, "HSE06": 0.61}, {"member": "Ge", "r²SCAN+rVV10": 0.67, "r²SCAN": 0.6, "PBEsol": 0.64, "LDA": 0.72, "HSE06": 0.64}, {"member": "Sn", "r²SCAN+rVV10": 0.82, "r²SCAN": 0.74, "PBEsol": 0.78, "LDA": 0.85, "HSE06": 0.78}], "agreement": {"margin": 0.015, "all methods": {"on_each_member's_sign": {"agree": 6, "disagree": 0}, "on_each_pair's_order": {"agree": 13, "disagree": 0, "too_close_to_tell": 2}}, "r²SCAN against r²SCAN+rVV10": {"on_each_member's_sign": {"agree": 6, "disagree": 0}, "on_each_pair's_order": {"agree": 15, "disagree": 0}, "mean_difference": -0.0783, "mean_absolute_difference_as_percent_of_the_mean_size": 9.5, "mean_absolute_difference_in_changes_between_members_as_percent_of_their_mean_size": 1.7}, "PBEsol against r²SCAN+rVV10": {"on_each_member's_sign": {"agree": 6, "disagree": 0}, "on_each_pair's_order": {"agree": 14, "disagree": 0, "too_close_to_tell": 1}, "mean_difference": -0.0317, "mean_absolute_difference_as_percent_of_the_mean_size": 3.8, "mean_absolute_difference_in_changes_between_members_as_percent_of_their_mean_size": 5.7}, "LDA against r²SCAN+rVV10": {"on_each_member's_sign": {"agree": 6, "disagree": 0}, "on_each_pair's_order": {"agree": 13, "disagree": 0, "too_close_to_tell": 2}, "mean_difference": 0.05, "mean_absolute_difference_as_percent_of_the_mean_size": 6.1, "mean_absolute_difference_in_changes_between_members_as_percent_of_their_mean_size": 7.4}, "HSE06 against r²SCAN+rVV10": {"on_each_member's_sign": {"agree": 6, "disagree": 0}, "on_each_pair's_order": {"agree": 15, "disagree": 0}, "mean_difference": -0.0317, "mean_absolute_difference_as_percent_of_the_mean_size": 3.8, "mean_absolute_difference_in_changes_between_members_as_percent_of_their_mean_size": 9.1}}}, {"quantity": "the wurtzite phase's d33 with its plane clamped, in pm/V", "methods_and_checks": ["DFT, for one domain at 0 K, from structures that the learned potential PET-MAD proposed. Each functional has its own relaxations. This quantity wasn't checked against measurements in GaN."], "members": [{"member": "Ti", "r²SCAN+rVV10": 2.12, "r²SCAN": 1.92, "PBEsol": 2.18, "LDA": 2.24, "HSE06": 2.0}, {"member": "Zr", "r²SCAN+rVV10": 3.05, "r²SCAN": 2.83, "PBEsol": 3.09, "LDA": 3.17, "HSE06": 3.0}, {"member": "Hf", "r²SCAN+rVV10": 2.81, "r²SCAN": 2.6, "PBEsol": 2.84, "LDA": 2.87, "HSE06": 2.81}, {"member": "Si", "r²SCAN+rVV10": 1.62, "r²SCAN": 1.44, "PBEsol": 1.66, "LDA": 1.73, "HSE06": 1.54}, {"member": "Ge", "r²SCAN+rVV10": 1.68, "r²SCAN": 1.52, "PBEsol": 1.71, "LDA": 1.78, "HSE06": 1.62}, {"member": "Sn", "r²SCAN+rVV10": 2.15, "r²SCAN": 1.98, "PBEsol": 2.17, "LDA": 2.22, "HSE06": 2.07}], "agreement": {"margin": 0.05, "all methods": {"on_each_member's_sign": {"agree": 6, "disagree": 0}, "on_each_pair's_order": {"agree": 13, "disagree": 0, "too_close_to_tell": 2}}, "r²SCAN against r²SCAN+rVV10": {"on_each_member's_sign": {"agree": 6, "disagree": 0}, "on_each_pair's_order": {"agree": 14, "disagree": 0, "too_close_to_tell": 1}, "mean_difference": -0.19, "mean_absolute_difference_as_percent_of_the_mean_size": 8.5, "mean_absolute_difference_in_changes_between_members_as_percent_of_their_mean_size": 4.2}, "PBEsol against r²SCAN+rVV10": {"on_each_member's_sign": {"agree": 6, "disagree": 0}, "on_each_pair's_order": {"agree": 13, "disagree": 0, "too_close_to_tell": 2}, "mean_difference": 0.0367, "mean_absolute_difference_as_percent_of_the_mean_size": 1.6, "mean_absolute_difference_in_changes_between_members_as_percent_of_their_mean_size": 2.3}, "LDA against r²SCAN+rVV10": {"on_each_member's_sign": {"agree": 6, "disagree": 0}, "on_each_pair's_order": {"agree": 13, "disagree": 0, "too_close_to_tell": 2}, "mean_difference": 0.0967, "mean_absolute_difference_as_percent_of_the_mean_size": 4.3, "mean_absolute_difference_in_changes_between_members_as_percent_of_their_mean_size": 4.4}, "HSE06 against r²SCAN+rVV10": {"on_each_member's_sign": {"agree": 6, "disagree": 0}, "on_each_pair's_order": {"agree": 14, "disagree": 0, "too_close_to_tell": 1}, "mean_difference": -0.065, "mean_absolute_difference_as_percent_of_the_mean_size": 2.9, "mean_absolute_difference_in_changes_between_members_as_percent_of_their_mean_size": 6.7}}}, {"quantity": "the wurtzite phase's thickness coupling kt², in %", "methods_and_checks": ["DFT, for one domain at 0 K, from structures that the learned potential PET-MAD proposed. Each functional has its own relaxations. This quantity wasn't checked against measurements in GaN."], "members": [{"member": "Ti", "r²SCAN+rVV10": 1.5, "r²SCAN": 1.2, "PBEsol": 1.4, "LDA": 1.7, "HSE06": 1.4}, {"member": "Zr", "r²SCAN+rVV10": 2.8, "r²SCAN": 2.4, "PBEsol": 2.6, "LDA": 3.0, "HSE06": 2.7}, {"member": "Hf", "r²SCAN+rVV10": 2.6, "r²SCAN": 2.2, "PBEsol": 2.3, "LDA": 2.6, "HSE06": 2.6}, {"member": "Si", "r²SCAN+rVV10": 1.1, "r²SCAN": 0.8, "PBEsol": 1.0, "LDA": 1.2, "HSE06": 1.0}, {"member": "Ge", "r²SCAN+rVV10": 1.2, "r²SCAN": 0.9, "PBEsol": 1.1, "LDA": 1.3, "HSE06": 1.1}, {"member": "Sn", "r²SCAN+rVV10": 1.7, "r²SCAN": 1.4, "PBEsol": 1.6, "LDA": 1.8, "HSE06": 1.6}], "agreement": {"margin": 0.15, "all methods": {"on_each_member's_sign": {"agree": 6, "disagree": 0}, "on_each_pair's_order": {"agree": 12, "disagree": 0, "too_close_to_tell": 3}}, "r²SCAN against r²SCAN+rVV10": {"on_each_member's_sign": {"agree": 6, "disagree": 0}, "on_each_pair's_order": {"agree": 14, "disagree": 0, "too_close_to_tell": 1}, "mean_difference": -0.333, "mean_absolute_difference_as_percent_of_the_mean_size": 18.3, "mean_absolute_difference_in_changes_between_members_as_percent_of_their_mean_size": 6.2}, "PBEsol against r²SCAN+rVV10": {"on_each_member's_sign": {"agree": 6, "disagree": 0}, "on_each_pair's_order": {"agree": 14, "disagree": 0, "too_close_to_tell": 1}, "mean_difference": -0.15, "mean_absolute_difference_as_percent_of_the_mean_size": 8.3, "mean_absolute_difference_in_changes_between_members_as_percent_of_their_mean_size": 10.1}, "LDA against r²SCAN+rVV10": {"on_each_member's_sign": {"agree": 6, "disagree": 0}, "on_each_pair's_order": {"agree": 13, "disagree": 0, "too_close_to_tell": 2}, "mean_difference": 0.117, "mean_absolute_difference_as_percent_of_the_mean_size": 6.4, "mean_absolute_difference_in_changes_between_members_as_percent_of_their_mean_size": 10.1}, "HSE06 against r²SCAN+rVV10": {"on_each_member's_sign": {"agree": 6, "disagree": 0}, "on_each_pair's_order": {"agree": 13, "disagree": 0, "too_close_to_tell": 2}, "mean_difference": -0.0833, "mean_absolute_difference_as_percent_of_the_mean_size": 4.6, "mean_absolute_difference_in_changes_between_members_as_percent_of_their_mean_size": 3.9}}}, {"quantity": "the wurtzite phase's C33, in GPa", "methods_and_checks": ["DFT, for one domain at 0 K, from structures that the learned potential PET-MAD proposed. Each functional has its own relaxations. Against measurements, the stiffness of stress-free cells in r²SCAN+rVV10 had errors of −2 to +5% (5 values) in GaN."], "members": [{"member": "Ti", "r²SCAN+rVV10": 369.0, "r²SCAN": 365.0, "PBEsol": 350.0, "LDA": 373.0, "HSE06": 367.0}, {"member": "Zr", "r²SCAN+rVV10": 345.0, "r²SCAN": 342.0, "PBEsol": 328.0, "LDA": 349.0, "HSE06": 343.0}, {"member": "Hf", "r²SCAN+rVV10": 350.0, "r²SCAN": 346.0, "PBEsol": 332.0, "LDA": 354.0, "HSE06": 345.0}, {"member": "Si", "r²SCAN+rVV10": 403.0, "r²SCAN": 398.0, "PBEsol": 382.0, "LDA": 409.0, "HSE06": 399.0}, {"member": "Ge", "r²SCAN+rVV10": 399.0, "r²SCAN": 393.0, "PBEsol": 377.0, "LDA": 404.0, "HSE06": 395.0}, {"member": "Sn", "r²SCAN+rVV10": 380.0, "r²SCAN": 375.0, "PBEsol": 360.0, "LDA": 385.0, "HSE06": 377.0}], "agreement": {"margin": 1.5, "all methods": {"on_each_member's_sign": {"agree": 6, "disagree": 0}, "on_each_pair's_order": {"agree": 15, "disagree": 0}}, "r²SCAN against r²SCAN+rVV10": {"on_each_member's_sign": {"agree": 6, "disagree": 0}, "on_each_pair's_order": {"agree": 15, "disagree": 0}, "mean_difference": -4.5, "mean_absolute_difference_as_percent_of_the_mean_size": 1.2, "mean_absolute_difference_in_changes_between_members_as_percent_of_their_mean_size": 4.2}, "PBEsol against r²SCAN+rVV10": {"on_each_member's_sign": {"agree": 6, "disagree": 0}, "on_each_pair's_order": {"agree": 15, "disagree": 0}, "mean_difference": -19.5, "mean_absolute_difference_as_percent_of_the_mean_size": 5.2, "mean_absolute_difference_in_changes_between_members_as_percent_of_their_mean_size": 7.8}, "LDA against r²SCAN+rVV10": {"on_each_member's_sign": {"agree": 6, "disagree": 0}, "on_each_pair's_order": {"agree": 15, "disagree": 0}, "mean_difference": 4.67, "mean_absolute_difference_as_percent_of_the_mean_size": 1.2, "mean_absolute_difference_in_changes_between_members_as_percent_of_their_mean_size": 3.1}, "HSE06 against r²SCAN+rVV10": {"on_each_member's_sign": {"agree": 6, "disagree": 0}, "on_each_pair's_order": {"agree": 15, "disagree": 0}, "mean_difference": -3.33, "mean_absolute_difference_as_percent_of_the_mean_size": 0.9, "mean_absolute_difference_in_changes_between_members_as_percent_of_their_mean_size": 4.9}}}]}